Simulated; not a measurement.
{"title": "Ligand's substitution by a radical, on hydroxylated rutile SnO₂(110), with 4.7 terminal OH and 4.7 bridging OH per nm²: first Sn(NMe₂)₄ binds at O–H and loses NMe₂ as HNMe₂; and in this step the radical O replaces the grafted group's NMe₂, which leaves as a radical", "sort": "ligand's substitution by a radical", "process": "Steps of this sort occur in a plasma's half-cycle of atomic layer deposition. These molecules and this surface are one of many combinations that were calculated for comparison, and need not be a working process.", "equation": "O–Sn(NMe₂)₃* + O → O–SnO(NMe₂)₂* + NMe₂", "notation": "A star marks what is bound to the surface. The atoms before a grafted atom count the surface's hydrogens that its ligands have taken, and it may be bonded to more. NMe₂ is dimethylamido.", "surface": "hydroxylated rutile SnO₂(110), with 4.7 terminal OH and 4.7 bridging OH per nm², carrying the product of O–H* + Sn(NMe₂)₄ → O–Sn(NMe₂)₃* + HNMe₂. Its Sn atom is bonded to one O and one OH of the face's own", "molecules": ["Sn(NMe₂)₄, tetrakis(dimethylamido)tin (TDMASn)", "O, oxygen atom"], "series": [{"series": "on several surfaces: first Sn(NMe₂)₄ binds at X–H and loses NMe₂ as HNMe₂; and in this step the radical O replaces the grafted group's NMe₂, which leaves as a radical", "what_changes": "the surface", "here": "hydroxylated rutile SnO₂(110), with 4.7 terminal OH and 4.7 bridging OH per nm²"}, {"series": "on hydroxylated rutile SnO₂(110), with 4.7 terminal OH and 4.7 bridging OH per nm²: first Sn(NMe₂)₄ binds at O–H and loses NMe₂ as HNMe₂; and in this step the radical R replaces the grafted group's NMe₂, which leaves as a radical", "what_changes": "the radical R", "here": "O"}], "method": {"slab": "The slab was cut from the bulk crystal, with 4 trilayers, of which the lowest 2 are held. Water was split on it, at places that were sought with the learned potential PET-MAD and ranked in r²SCAN+rVV10. Its back has the same ending, which is held too. The cell has r²SCAN+rVV10's own lattice constants. Binding on this face changes with the number of layers. On the bare slab, split water is bound about 0.1 eV (6%) more weakly than with five or six. For this record DFT relaxed all but the 90 held atoms of the slab's 207 (Sn₄₉C₆H₄₁N₃O₁₀₈), in a periodic cell of 11.71 by 11.71 Å at 70° (1.29 nm²) that is 32.5 Å high.", "dft": "Plane-wave PAW DFT in our DFT code, with a cutoff of 540 eV (around which the plane waves fade out), the Γ point alone, Gaussian smearing of 0.01 eV and a dipole correction. Each gas is one molecule in a box, at the same cutoff. Structures were converged on r²SCAN+rVV10's own forces, to 0.03 eV/Å unless a doubt says otherwise, by our optimiser, in which a learned potential only chooses the next point. Each energy is then a single point with a search for lower electronic states, magnetic ones included. The values in HSE06-D3(BJ), rev-vdW-DF2 and RPBE are such single points on r²SCAN+rVV10's structures, and not those methods' own minima or saddles. RPBE has no dispersion term, so can put a state that dispersion binds, as it does a large adsorbed molecule, far too high.", "search": "Paths were searched with the potential PET-MAD (PET-MAD-S 1.6, learned from r²SCAN without spin), with D3(BJ) added. From 3 choices of reacting atoms it relaxed 160 poses with the bonds half made, tried to climb from 0 of them to saddles, and drove the bonds from 52 other starts, and found 0 paths. A path, or another reaction altogether, may exist.", "zero_point_terms": "They are harmonic, from the vibrations of 16 atoms at and around the reacting bonds, with all the others held. Each is for r²SCAN+rVV10's own states, and needn't suit a method whose value is between others.", "warnings": "The optimiser's points go through the program's interface for dynamics, which can warn of a trajectory's energy whenever the search jumps to an unrelated structure. A real change of electronic state at a given structure shows against its single point, and is then listed as a doubt."}, "known_errors": ["This sort of step hasn't been checked against measurements. Where 17 of our saddles' energies from the gas were set against experiments, mostly for small molecules on silicon and metals, r²SCAN+rVV10 was off by 0.38 eV on average (70% of their mean size), and too low in 16. On the same structures the error was 0.30 eV (55%) in rev-vdW-DF2, 0.28 eV (51%) in RPBE.", "In 97 random steps of this kind, searched with one potential, a second search with twice the tries found a path more than 0.1 eV lower, or one with no barrier, in 16, where barriers averaged 0.9 eV. Three slower ones hadn't ended, and neither search can find a mechanism that wasn't among its routes.", "On our structures, mostly of non-metals, VASP's single points repeated 133 of r²SCAN+rVV10's barriers to 0.008 eV on average (1% of their mean size), and 159 reaction energies to 0.012 eV (1%). A finer k-mesh moved such values by under 0.01 eV on average (under 1%), and by 0.17 eV at most.", "Energies are electronic ones, extrapolated to no smearing, with no zero-point, thermal or entropy terms and no spin–orbit coupling. They hold for this slab and coverage, and the slab's size wasn't varied for this case."], "doubts": ["Some of these results are doubtful; see the notes after them."], "reacting_bonds": {"where_the_product's_search_began": "at the grafted Sn", "bonds_to_form": ["Sn180–O208"], "bonds_to_break": ["Sn180–N182"]}, "outcome": "No path for this step was found, so the barrier is unknown. One search ended thus: “The search with the potential found no path.” The product is the lowest that a separate search with the potential found, relaxed by DFT.", "values": [{"quantity": "barrier", "definition": "No path was found.", "eV": null}, {"quantity": "reaction energy", "definition": "The energy of the products apart less that of the reactants apart. It's negative where the step releases energy.", "eV": {"r²SCAN+rVV10": -1.69, "HSE06-D3(BJ)": -1.29, "rev-vdW-DF2": -1.83, "RPBE": -2.21}, "agreement": "The slab's 3 methods with dispersion agree on the sign, and span 0.54 eV, or 32% of r²SCAN+rVV10's value. RPBE, without dispersion, has the same sign as r²SCAN+rVV10.", "zero_point_term_to_add_eV": {"r²SCAN+rVV10": -0.09}}], "states": {"about": "All of these are r²SCAN+rVV10's, unless a key names another method. An atom's number is its place in the cell, and a bonded neighbour is any atom within about 1.3 times the sum of the covalent radii, which at a saddle can be a mere contact. Stiff vibrations are the harmonic ones above 1300 cm⁻¹, of the atoms around the reacting bonds alone. Atoms' moments are Hirshfeld's. A slab's gap and edges are those of the whole thin slab at its k-points, surface states and underside included, so they aren't the material's own. Where a molecule has no bound empty level, its LUMO is a state of its box. The dipole is the whole cell's, and is positive where its positive end is on top.", "in_order": [{"state": "the surface before the step", "is": "a minimum", "lengths_Å": {"Sn180–N182": 2.1}, "bonded_neighbours_Å": {"Sn180": "N200 2.03, N191 2.07, N182 2.10, O161 2.09, O173 2.22", "N182": "C183 1.46, C181 1.46, Sn180 2.10"}, "bader_charges_e": {"Sn180": 2.29, "N182": -1.2}, "gap_eV": {"r²SCAN+rVV10": 0.05, "HSE06-D3(BJ)": 0.6}, "band_edges_from_the_vacuum_eV": {"HSE06-D3(BJ)": {"highest_filled": -5.28, "lowest_empty": -4.68}}, "dipole_e_Å": 0.39}, {"state": "the arriving gas", "is": "an atom of O", "bonded_neighbours_Å": {"O208": "none"}, "bader_charges_e": {"O208": 0.0}, "moments_muB": {"molecule": 2.0, "O208": 2.0}}, {"state": "the surface after the step", "is": "a minimum", "lengths_Å": {"Sn180–O208": 1.9}, "stiff_vibrations_per_cm": [3398], "bonded_neighbours_Å": {"Sn180": "O208 1.90, O161 2.07, O173 2.23, N200 2.02, N191 2.22", "O208": "Sn180 1.90"}, "bader_charges_e": {"Sn180": 2.33, "O208": -1.2}, "moments_muB": {"cell": 1.0, "N191": 0.63}, "gap_eV": {"r²SCAN+rVV10": 0.61, "HSE06-D3(BJ)": 1.33}, "band_edges_from_the_vacuum_eV": {"r²SCAN+rVV10": {"highest_filled": -5.25, "lowest_empty": -4.63}, "HSE06-D3(BJ)": {"highest_filled": -5.78, "lowest_empty": -4.45}}, "dipole_e_Å": 0.4}, {"state": "the leaving gas", "is": "a molecule of C₂H₆N", "bonded_neighbours_Å": {"N182": "C181 1.43, C183 1.43"}, "bader_charges_e": {"N182": -0.78}, "moments_muB": {"molecule": 1.0, "N182": 0.74}, "homo_lumo_gap_eV": {"r²SCAN+rVV10": 3.26, "HSE06-D3(BJ)": 4.39}}]}, "structures": {"about": "Positions in Å of the reacting groups and the atoms that hold them, with the vacuum along +z. The slab is periodic in its plane, so two bonded atoms may be printed a cell apart. The minima and saddles are r²SCAN+rVV10's.", "the surface before the step": "O161 4.11 10.94 19.82; O173 5.38 8.46 20.52; Sn180 4.73 10.23 21.69; C181 7.15 8.76 22.91; N182 6.70 10.05 22.37; C183 7.19 11.14 23.22; H184 6.78 8.58 23.93; H185 8.24 8.74 22.94; H186 6.83 7.95 22.26; H187 6.83 12.10 22.85; H188 8.29 11.15 23.19; H189 6.88 11.03 24.27; N191 4.19 12.01 22.60; N200 3.20 9.10 22.41", "the surface after the step": "O161 4.12 10.96 19.83; O173 5.53 8.34 20.49; Sn180 5.01 10.23 21.55; N191 5.10 12.29 22.37; N200 3.31 9.56 22.42; O208 6.79 9.87 22.13"}, "notes_on_the_results": {"doubts": ["The prepared surface is metastable. In r²SCAN+rVV10 the step before also gave a product 0.53 eV lower, in which a further proton or ligand had moved."]}, "run_times": ["search for the lowest product with the learned potential PET-MAD and D3(BJ), 2 runs (208 to 217 atoms): 1,051 to 1,504 s each on 16 vCPUs (AMD EPYC).", "first guesses at the step's saddles with the learned potential PET-MAD and D3(BJ) (217 atoms): 1,012 s on 16 vCPUs (AMD EPYC).", "relaxations with a learned potential, and not DFT (207 atoms): 61 s on one shared H100.", "checks of the proposed structures with the learned potential PET-MAD and D3(BJ) (217 atoms): 78 s on 8 vCPUs (Intel Xeon).", "r²SCAN+rVV10 relaxation in our DFT code, with the learned potential PET-MAD choosing the steps, 7 runs (180 to 207 atoms): 51 to 253 s each on 16 vCPUs (AMD EPYC).", "r²SCAN+rVV10 single point in our DFT code, with a search for lower electronic states, 7 runs (180 to 207 atoms): 71 to 366 s each on 16 vCPUs (AMD EPYC, AMD EPYC 9755).", "r²SCAN+rVV10 relaxation of a molecule in our DFT code, with the learned potential PET-MAD choosing the steps (37 atoms): 37 s on 16 vCPUs (AMD EPYC).", "r²SCAN+rVV10 single point of a molecule in our DFT code, with a search for lower electronic states (37 atoms): 30 s on 16 vCPUs (AMD EPYC).", "search for the step's paths with the learned potential PET-MAD and D3(BJ) (208 atoms): 17,761 s on 16 vCPUs (AMD EPYC).", "r²SCAN+rVV10 relaxation of a molecule in our DFT code, with the learned potential PET-MAD choosing the steps, 2 runs (1 to 9 atoms): 26 to 79 s each on 8 vCPUs (AMD EPYC).", "r²SCAN+rVV10 single point of a molecule in our DFT code, with a search for lower electronic states, 2 runs (1 to 9 atoms): 25 to 30 s each on 8 vCPUs (AMD EPYC).", "rev-vdW-DF2 single point of a molecule in our DFT code, with a search for lower electronic states, 2 runs (1 to 9 atoms): 21 to 31 s each on 8 vCPUs (AMD EPYC, Intel Xeon).", "RPBE single point of a molecule in our DFT code, with a search for lower electronic states, 2 runs (1 to 9 atoms): 10 to 20 s each on 8 vCPUs (AMD EPYC, Intel Xeon).", "HSE06-D3(BJ) single point of a molecule in our DFT code, with a search for lower electronic states, 2 runs (1 to 9 atoms): 10 to 21 s each on 8 vCPUs (AMD EPYC, AMD EPYC 9755).", "rev-vdW-DF2 single point in our DFT code, with a search for lower electronic states, 2 runs (199 to 207 atoms): 112 to 312 s each on 16 vCPUs (AMD EPYC).", "RPBE single point in our DFT code, with a search for lower electronic states, 2 runs (199 to 207 atoms): 84 to 145 s each on 16 vCPUs (AMD EPYC).", "HSE06-D3(BJ) single point in our DFT code, with a search for lower electronic states (207 atoms): 26 s on one H200.", "HSE06-D3(BJ) single point in our DFT code, with a search for lower electronic states (199 atoms): 22 s on one H100.", "r²SCAN+rVV10 force constants by finite differences in our DFT code, 2 runs (199 to 207 atoms): 1,112 to 3,308 s each on 16 vCPUs (AMD EPYC, Intel Xeon).", "r²SCAN+rVV10 force constants by finite differences in our DFT code, 2 runs (1 to 9 atoms): 32 to 417 s each on 8 vCPUs (AMD EPYC, Intel Xeon).", "r²SCAN+rVV10 search for saddles and their ends in our DFT code, with the learned potential PET-MAD choosing the steps (208 atoms): 9,435 s on 16 vCPUs (AMD EPYC)."]}